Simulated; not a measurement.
{"formula": "Sr7GeN6", "space_group": "Pbcn", "property": "point defect", "of": {"defect": "Ge on N's site", "site": ["N", "8d", 0.0448, 0.4043, 0.3559]}, "method": {"name": "r²SCAN supercell at one k-point, searched from several starting structures in PBEsol, relaxed in VASP, given its energies by single points in our DFT code, corrected for its size, and set against HSE06's band edges", "program": "VASP 6.6.1 for the supercells' structures, with our DFT code for their energies, our DFT code for the band edges and the permittivity, and pydefect 0.10.1 for the correction", "known_error": "This sort of defect wasn't checked systematically, but donors' levels deeper than 0.1 eV were 0.4 eV from measured ones on average, and anion vacancies' 0.6 eV; formation energies were 0.5 eV off for Schottky and Frenkel pairs, nearly all in halides, and a like calculation of neutral oxygen vacancies was 0.8 eV off. All those tests but the oxygen vacancies' had VASP's energies for the supercells, and not our DFT code's. The cells weren't relaxed again in our DFT code, which would usually change the energies only slightly. A capture's relaxation and emission peak are more sensitive to that."}, "notes": ["Aligned by the mean electrostatic potential, HSE06's valence-band top lies 0.53 eV below r²SCAN's, and its conduction-band bottom 0.03 eV below r²SCAN's, whose gap is 1.65 eV with the supercell's settings. Unless it is said below, a deep level stays put while those edges move, so its depth changes by that edge's shift.", "The remaining notes are on the crystal's structure and ground state.", "The gap in r²SCAN is typically 20 to 30% too narrow, by our tests."], "caution": "Some of these results are doubtful; see the notes after them.", "values": {"host_band_gap_eV": 2.15, "stable_charges": null, "transition_levels": [{"charges": "+3/+2", "above_valence_band_eV": null, "below_conduction_band_eV": null}, {"charges": "+2/+1", "above_valence_band_eV": null, "below_conduction_band_eV": null}, {"charges": "+1/0", "above_valence_band_eV": null, "below_conduction_band_eV": null}, {"charges": "0/-1", "above_valence_band_eV": null, "below_conduction_band_eV": null}], "formation_energy_with_fermi_level_at_valence_band_top_eV": {"+3": null, "+2": null, "+1": null, "0": 2.48, "-1": 3.98}, "formation_energy_with_fermi_level_in_mid_gap_eV": null, "growth_for_these_energies": {"chemical_potentials_from_elements_at_0_K_eV": {"Ge": -1.08, "N": -0.97}, "in_equilibrium_with": ["solid Sr₂N from the Materials Project", "solid Sr₃GeN₃ from OQMD"]}, "unpaired_electrons": {"+3": null, "+2": null, "+1": null, "0": 1, "-1": 0}, "capture_of_a_carrier": {"charge_before": -1, "captures": "hole", "zero_phonon_line_eV": 1.5, "relaxation_energy_eV": 0.36, "mean_phonon_energy_meV": 45, "huang_rhys_factor": null, "classical_barrier_to_nonradiative_capture_eV": null, "emission_peak_if_radiative_eV": 1.14, "emission_width_at_300_K_eV": 0.36}}, "structure": {"cell": {"a": 11.555, "b": 6.565, "c": 13.832}, "sites": [["Sr", "4c", 0, 0.0624, 0.25], ["Sr", "8d", 0.0383, 0.2367, 0.5211], ["Sr", "8d", 0.205, 0.3914, 0.1228], ["Sr", "8d", 0.2253, 0.3555, 0.8741], ["Ge", "4c", 0, 0.5725, 0.25], ["N", "8d", 0.0448, 0.4043, 0.3559], ["N", "8d", 0.1264, 0.2572, 0.7091], ["N", "8d", 0.1661, 0.0945, 0.9975]], "relaxed_in": "r²SCAN", "starting_structure": "a measured one from the Crystallography Open Database"}, "ground_state": {"method": "r²SCAN", "program": "our DFT code", "energy_above_hull_meV_per_atom": 0, "magnetic_order": "none"}, "notes_on_the_results": {"notes": ["Charges from +3 to −1 were calculated, in a supercell of 112 atoms whose images lie 13.1 Å apart. There, at one mean-value k-point, away from Γ, VASP relaxed 17 defect structures with PBEsol, and then, with r²SCAN, the best at each charge that the defect held. A relaxation stops, often at its first step in the second functional, once it is predicted to gain under 4 meV more in the first or 8 meV in the second, and that gain is counted. One that runs out of steps may have up to 50 meV left. The size correction (after Kumagai and Oba) uses a static permittivity of 17 to 20 by axis. Of three sites it is on the one that is lowest at a charge of −1, by 0.12 and 0.36 eV in PBEsol. Its other charges were started only there, and on another site its levels may differ.", "The formation energies and levels are from single points in our DFT code with r²SCAN, at the same k-point, on the structures that VASP relaxed: the perfect cell's and the defect's at charges of +3, +2, +1, 0 and −1. The elements' energies are our DFT code's too, as the chemical potentials are. The structures, the spins, the orbitals that decide which states count and the relaxation that follows a capture are VASP's. So are r²SCAN's own gap and band edges above, and the energy by which the perfect crystal traps a carrier, which therefore compares only roughly with the energies here.", "At a charge of −1, it has 1 Ge at 2.38 Å and 6 Sr at 2.84 to 3.33 Å, where N had 1 Ge at 1.91 Å and 6 Sr at 2.54 to 3.17 Å, and lies 0.3 Å off the site. At a charge of 0, with one unpaired electron and 46% of the atoms' spin on one Ge, it has 1 Ge at 2.40 Å and 6 Sr at 2.87 to 3.32 Å, where N had 1 Ge at 1.91 Å and 6 Sr at 2.54 to 3.17 Å, and lies 0.3 Å off the site. At a charge of +1, it has 1 N at 2.34 Å, 1 Ge at 2.35 Å and 1 Sr at 2.84 Å, where N had 1 Ge at 1.91 Å and 3 Sr at 2.54 to 2.73 Å (of which 2 Sr are now 3.03 to 3.18 Å away), and lies 0.6 Å off the site, and one Sr atom has moved 0.8 Å away from the defect's site. At a charge of +2, with one unpaired electron and 42% of the atoms' spin on one Ge, it has 1 N at 2.10 Å, 1 Ge at 2.39 Å and 1 Sr at 2.84 Å, where N had 1 Ge at 1.91 Å and 3 Sr at 2.54 to 2.73 Å (of which 2 Sr are now 3.06 to 3.29 Å away), and lies 0.7 Å off the site, and one Sr atom has moved 0.9 Å away from the defect's site. At a charge of +3, it has 1 N at 1.99 Å, 1 Ge at 2.42 Å and 1 Sr at 2.86 Å, where N had 1 Ge at 1.91 Å and 3 Sr at 2.54 to 2.73 Å (of which 2 Sr are now 3.02 to 3.41 Å away), and lies 0.8 Å off the site, and one Sr atom has moved 1.0 Å away from the defect's site.", "By these energies the crystal can't form from N₂ at 1000 K and 1 bar (−1.03 eV for N), so the growth that needs the least of that gas is taken, whether or not it is the best.", "At a charge of −1 the defect can capture a hole from the valence-band top, which frees 1.50 eV. The atoms then move, by 2.2 amu^½ Å in mass-weighted distance, and give 0.36 eV to phonons, so the emission peaks at 1.14 eV. Of that relaxation, 0.17 eV is the correction for the cell's size, mostly for the ions' polarisation beyond it. The motion and its forces are only those within the cell. By the forces that set off that motion, the phonons' mean energy is 45 meV. That makes the band 0.30 eV wide at half its height in the cold, and 0.36 eV at 300 K. The classical barrier to capture and the Huang–Rhys factor are too sensitive to the small forces that were left on the initial structure to be given. Any error in HSE06's gap passes into these energies. Stiff modes rule the phonons' mean energy, so a Huang–Rhys factor made from it would be a lower bound. The hole is taken from its band's edge, though by this method it first traps itself in this crystal, by perhaps 0.23 eV, which would lower the zero-phonon line by as much. In our tests in GaN, this method's emission peaks were 0.15 to 0.9 eV too low.", "A separate search, for the crystal's doping limits, found this defect lower, with a formation energy at the valence-band top of −0.82 eV at a charge of +5 and −0.16 eV at +4 (for a charged state, that is VASP's energy plus the two codes' difference in this study), though perhaps on another site. So a stable charge or a level may be missing or wrong here.", "By this method, the last hole at a charge of +3 is bound hardly more deeply, if at all, than one that traps itself in the perfect crystal, which gains perhaps 0.23 eV with its self-interaction avoided. So it may belong or pass to the host, and that charge may not be stable. The charge +1 came out stable by no more than this method's error, so it may not be stable at all. Only the nearest neighbours are listed, so longer bonds may be left out.", "With two or more holes, this defect may have a lower structure than the search found, since the atoms around it can then bond or move in more ways than were tried. So the values that this is likeliest to change aren't given, and the others are for the structures that were found.", "At some charges this defect may have a lower structure than the one that is described here, on this site or another. So the values that this is likeliest to change aren't given, and the others are for the structures that were found."]}, "run_times": {"this_property": ["Our DFT code, r²SCAN single point (56 atoms, 8 k-points): 30 s on 4 vCPUs (AMD EPYC).", "Our DFT code, HSE06 single point with band energies (56 atoms, 6 k-points, bands at 1 k-point): 3.9 min on 32 vCPUs (AMD EPYC).", "Our DFT code, r²SCAN single point with band energies (56 atoms, 45 k-points, bands at 4 k-points): 21 s on 16 vCPUs (AMD EPYC).", "Our DFT code, r²SCAN DFPT Γ-point phonons, permittivity and Born charges with their ground state (56 atoms, 16 k-points, further k-points of its own for the field's response): 6.5 min on 16 vCPUs (AMD EPYC).", "pydefect, finite-size charge corrections, 19 runs: 2 to 4 s each on 4 vCPUs (AMD EPYC), summing to 45 s.", "Our DFT code, r²SCAN single point, 6 runs (112 atoms, 1 k-point): from 71 s to 2.4 min (spin-polarised) on 4 vCPUs (Intel Xeon), summing to 9.9 min.", "Its runs, timed or not, include those on the perfect crystal, and any on an element, but not those behind its hull of competing phases."]}}